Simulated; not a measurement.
{"formula": "SrAgZnF6", "space_group": "C2/c", "property": "electric field gradients and quadrupole couplings", "method": {"name": "r²SCAN", "program": "dft", "known_error": "In our tests on 74 crystals, none a known magnet or with a U, 83 quadrupole couplings lay typically 10% from the measured ones, but small ones can be far off, and in four salts with nearly degenerate d orbitals Fe's Mössbauer splittings were mostly 1.6 to 3 times too large."}, "notes": ["The gradients are for atoms at rest. Vzz is the tensor's principal value of largest size. A coupling is the size of eQVzz/h, for the isotope's tabulated quadrupole moment Q (Stone, IAEA, INDC(NDS)-0833, 2021). A site's number counts its element's sites in the structure's order.", "The gradients are those of the magnetic state, whose order, uneven filling of the orbitals or slight distortion can give a site a gradient or an asymmetry that the structure's symmetry forbids. Where it makes a site's atoms differ, the largest is given. An NQR line leaves out the hyperfine field of that order, which would split it.", "The remaining notes are on the crystal's structure and ground state.", "r²SCAN can choose the wrong magnetic order, or give one to a crystal that really has none."], "caution": "Some of these results are doubtful; see the notes after them.", "structure": {"cell": {"a": 5.735, "b": 9.347, "c": 10.311, "beta": 92.04}, "sites": [["Ag", "4e", 0, 0.3284, 0.25], ["Sr", "4a", 0, 0, 0], ["Zn", "4e", 0, 0.6687, 0.25], ["F", "8f", 0.14, 0.1915, 0.8702], ["F", "8f", 0.1446, 0.4977, 0.8572], ["F", "8f", 0.1912, 0.1675, 0.353]], "relaxed_in": "r²SCAN", "starting_structure": "a calculated one from the Alexandria database"}, "values": {"sites": {"Ag": {"Vzz_1e21_V_per_m2": -21.9, "asymmetry": 0.18}, "Sr": {"Vzz_1e21_V_per_m2": -4.78, "asymmetry": 0.17, "isotope": "87Sr", "quadrupole_coupling_size_MHz": 35.2, "highest_NQR_line_MHz": 5.86}, "Zn": {"Vzz_1e21_V_per_m2": 3.43, "asymmetry": 0.26, "Vzz_axis": "towards a neighbouring F", "isotope": "67Zn", "quadrupole_coupling_size_MHz": 10.1, "highest_NQR_line_MHz": 2.99}, "F1": {"Vzz_1e21_V_per_m2": 5.46, "asymmetry": 0.68}, "F2": {"Vzz_1e21_V_per_m2": -7.82, "asymmetry": 0.93}, "F3": {"Vzz_1e21_V_per_m2": 7.99, "asymmetry": 0.96}}}, "ground_state": {"method": "r²SCAN", "program": "dft", "energy_above_hull_meV_per_atom": 69, "magnetic_order": "antiferromagnetic", "kind_of_order_is_decided_in_this_method": false}, "notes_on_the_results": {"notes": ["Where the asymmetry is near 1, Vzz's sign and axis say little.", "The remaining notes are on the crystal's structure and ground state.", "The crystal's relaxation began in space group P-31c with 18 atoms in the primitive cell, and didn't keep that symmetry.", "The magnetic order is undecided, since the lowest states are too close to rank with confidence.", "The gap depends on the order: in r²SCAN and on the same k-points, another state, with a net moment of 1.0 μB per formula unit, has a gap that is 0.06 eV narrower.", "Without a U, the gap in r²SCAN of a compound with moments on an open d shell can be several times too narrow."]}, "run_times": {"this_property": ["r²SCAN single point with electric field gradients (36 atoms, 84 k-points, spin-polarised): 2.9 min on 16 vCPUs (AMD EPYC)."]}}